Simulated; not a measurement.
{"formula": "LaCo3Sn2", "space_group": "P6_3/mmc", "property": "magnetic ground state among collinear orders", "method": {"name": "r²SCAN", "program": "dft", "known_error": "On metals of V to Ni other than oxides and halides in our tests, it told rightly whether a magnet has a net moment or is an antiferromagnet in 82 of 96, made strong magnets' net moments 14% too large on average, and gave moments to 13 of 22 that have no magnetic order. Its competing phases and elements may have used any of our builds. Put on one zero, their energies agreed within 0.13 meV per atom in nine of ten, but about one magnetic run in fifty ended in another state."}, "notes": ["The moments are spins alone, and a site's is that within a sphere whose radius is about 0.4 of its atom's shortest bond.", "A label such as Co1 counts that element's sites, in the structure's order.", "The values with spin–orbit coupling rest on a further run, with no atom moved and the spins started along c. All the others leave it out.", "r²SCAN puts the magnetic metals Cr, Fe and Co too low in energy beside many of their compounds, so one that has been made can seem unstable, most of all where that element is among its competing phases.", "Plain r²SCAN's moments in the antiferromagnetic metals that we tested were about right where the measured ones are large, but 1 to 2 μB too high where those are about 2 μB or less. Plain r²SCAN also gives moments, small or large, to many metals that have no magnetic order."], "caution": "Some of these results are doubtful; see the notes after them.", "values": {"magnetic_order": "antiferromagnetic", "kind_of_order_is_decided_in_this_method": false, "net_moment_μB_per_formula_unit": 0.0, "site_moments_μB": {"Co1": [2.15, -2.15], "Co2": [1.53, -1.53]}, "with_spin_orbit": {"sizes_of_spin_moments_μB": {"Co": {"from": 1.53, "to": 2.16}}}, "without_it_on_the_same_k_points": {"sizes_of_spin_moments_μB": {"Co": {"from": 1.54, "to": 2.16}}}, "list_of_orders": [{"order": "parallel spins", "energy_meV_per_magnetic_atom": 0}, {"order": "the ground state's order (spins opposed in none of the Co1–Co2 pairs at 2.53 Å, none of the Co2–Co2 pairs at 2.88 Å and all at 6.23 Å)", "energy_meV_per_magnetic_atom": 1.2}, {"order": "spins opposed in 1/3 of the Co1–Co2 pairs at 2.53 Å, 2/3 of the Co2–Co2 pairs at 2.88 Å and none at 6.23 Å", "energy_meV_per_magnetic_atom": 50}]}, "structure": {"cell": {"a": 4.19, "c": 15.451}, "sites": [["La", "2b", 0, 0, 0.25], ["Co", "2a", 0, 0, 0], ["Co", "4f", "1/3", "2/3", 0.0525], ["Sn", "4f", "1/3", "2/3", 0.6112]], "relaxed_in": "r²SCAN", "starting_structure": "a guess, made by putting other elements into a known structure and scaling its cell"}, "ground_state": {"method": "r²SCAN", "program": "dft", "energy_above_hull_meV_per_atom": 184}, "notes_on_the_results": {"notes": ["By their coarse meshes of k-points, the list's energies can be several meV off.", "The magnetic order is undecided, since the lowest states are too close to rank with confidence. One of them has a net moment of 4.8 μB per formula unit, and the values are for another. Spins are parallel out to 5.10 Å, and opposed in all of the Co2–Co2 pairs at 6.10 Å and in none of the Co1–Co2 pairs at 6.45 Å.", "This is the lowest state found from 21 collinear starts. The list's distances and energies, per Co, are from rougher runs with fewer k-points, on the structure relaxed from parallel spins. With the two compared states relaxed and with the full k-points, this state lies 0.2 meV per Co below parallel spins. The list leaves out further states, from +56 up."]}}